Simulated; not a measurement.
{"property": "capture of carriers at a defect's level", "host": "monoclinic HfO₂", "formula": "HfO2", "space_group": "P2_1/c", "defect": "Ca on a site of Hf next to a vacancy of O", "symbol": "Ca_Hf–v_O", "level": "(-1/-2)", "lies_on": "site 2 of O's 2 kinds (3 Hf at a mean 2.08 Å in the crystal)", "series": ["Capture at the levels of Ca_Hf–v_O in monoclinic HfO₂", "Capture at the (-1/-2) level of Ca_Hf in monoclinic HfO₂, alone and with a neighbouring defect", "Capture at the (-1/-2) level of v_O in monoclinic HfO₂, alone and with a neighbouring defect"], "method": "Every value is calculated by DFT, and not measured, in our plane-wave PAW DFT code. Each is under its method's name: the screened hybrid HSE06; DD-r²SCAN, which is r²SCAN with a share of 1/ε∞ = 0.22 of unscreened exact exchange; the middle-range hybrid HISS; or plain r²SCAN, whose gap is too narrow. The cell has 144 sites, on r²SCAN's lattice, with one mean-value k-point and smooth cutoffs centred on 510 eV (HSE06 and HISS) and 540 eV (DD-r²SCAN and r²SCAN). Each charge's start came from a search of many sites, shapes and spins in r²SCAN and HSE06, on an earlier build. HSE06 relaxed those starts. To find two states that a downhill path joins, one charge's structure is then given the other charge and relaxed. Each method relaxed both states at those spins, and followed each along the line through the minima, with closed shells kept unpolarised. Lower electronic states were searched for at both minima's structures, and not at the other points. The points take a looser SCF tolerance than the default, which moved a test's energy by under 0.2 meV. Where the carrier leaves its orbital on the defect, the difference of the two curves is extended as a straight line. Levels have Kumagai and Oba's correction (Phys. Rev. B 89, 195205), and count from that method's own band edges. The ions beyond the cell are added, as a second vibration that a point charge displaces, to the relaxation energies, Huang–Rhys factors, light, barriers and cross-sections. Cross-sections follow Alkauskas, Yan and Van de Walle (Phys. Rev. B 90, 075202), on each method's anharmonic curves. All take HSE06's electron–phonon coupling with the bands within 26 meV of the edge, uncorrected for the cell's charge, and a point charge's Sommerfeld factor at HSE06's harmonic mean mass. That analysis is by our own code. There is no spin–orbit coupling, dispersion term, vibrational entropy or narrowing of the gap by vibrations.", "lab_check": {"result": "This kind missed most of the marks that were set before it was compared with measurements. Only its levels passed. The figures are HSE06's, mostly for Si, Ge and GaN, and no gate oxide or silicon nitride was checked.", "levels": "Passed in HSE06 and DD-r²SCAN, and missed in the other two. 55 of 57 were found, and missed by 0.13 eV on average (10% of the gap), and by up to 0.67. DD-r²SCAN's missed by 0.13, HISS's by 0.18 and r²SCAN's by 0.28. Differences within a host missed by 0.14 eV, which is 90% of their mean size, though those over 0.2 eV had the right sign in 93% of pairs. The only three in oxides (Ga₂O₃ and ZnO) were all about 0.4 eV too shallow (34 to 71% of their depth). HSE06's gaps of GaN and AlN are 8% too narrow, and the other hybrids' 5 to 16% too wide. Oxides' gaps may be further off.", "relaxation_energies": "Missed. 20 were too large by 0.17 eV on average (53% of the measured mean), as an offset and not a factor, and the other hybrids' were larger still. In GaN about 0.07 eV of that comes from how the measured ones are defined. Changes within a host were good to 28%, and those over 0.1 eV had the right sign in 96% of pairs. Ten phonon energies were 37% too low, largely as they leave out the ions beyond the cell.", "light": "Missed. All 16 energies were too low, by 0.45 eV on average (17%; DD-r²SCAN's missed by 12% and HISS's by 11%) and by up to 1.3 in ZnO, though changes over 0.2 eV within a host all had the right sign. Ten widths in GaN were within 11% on average, but their order was unreliable.", "cross_sections": "Missed badly. 30 of 44 got a value. The 16 that release under three times their relaxation energy were off by a median factor of 10, and by up to 10⁵. The other 14 were off by a median factor of about 6,000, and by up to 10¹⁰ or more, nearly all too low, as were all 7 at attractive centres.", "barriers": "Missed. The cross-sections' own had a value for only 11, which missed by 0.02 eV on average, or as much as their size. Of the 16 classical barriers on the curves, 8 were under 0.1 eV, and the rest were 0.12 to 2.3 eV. So a high barrier or a small cross-section here doesn't show that the real capture is slow."}, "known_error": "A random sample, of 69 levels of 25 defects, was repeated in HSE06 in a cell about twice as large, at one k-point. In gaps over 2 eV the levels moved by 0.3% of the gap on average, the relaxation energies by 1.5% of their mean and the barriers by 5% of theirs. In narrower gaps those were 1.3%, 7% and 27%, the last mostly in a few cases. Cross-sections typically moved under twofold, but at worst by over 10⁵ (in Ge). By the later, fuller set of those repeats, about one in nine distances between the minima, and one in seven Huang–Rhys factors, moved by 10% or more. Searching 26 crossings in all coordinates changed their barriers by about 20% of their mean, and lowered 5 by over 0.1 eV. In a small cell, VASP's HSE06 repeated 172 sums of the two relaxation energies to 0.3% of their mean in the wider gaps, and to 0.5% in the narrower. In one more it ended in another electronic state, and was 55% higher. A barrier that rests on an extended curve is rough. Searching 61 defects again, with three times the random moves, found a lower state at 7 of their 183 stable charges (4%).", "definitions": "Q is the mass-weighted distance along the straight line from the higher charge's minimum (x = 0) to the lower's (x = 1). A charge's relaxation energy is its energy at the other's structure above its own minimum. Its phonon energy is from the cell's curvature along Q about that minimum, and its Huang–Rhys factor counts the phonons in its relaxation. A barrier on the curves is the least classical energy at which the two states meet, with the carrier at its band's edge. Tunnelling or a crossing off the line can make a real activation energy far lower, and a repulsive centre's field adds to it. Marcus's is (released − λ)²/4λ, for the mean relaxation energy λ, where the two are within twofold. A capture is inverted if it releases more than the final charge's relaxation energy. Light's energies are vertical ones, between the level and that band's edge. They're given where they lie in the gap and both charges keep the carrier on the defect, and don't show that it glows. A width is at half height, for a Gaussian. It takes one vibration along the line for all those in the cell, and so is narrower than they would give wherever soft and stiff ones both take part. A cross-section is for direct capture by many phonons alone, into one final structure, and is the coefficient over √(3kT/m), with the density-of-states mass. It leaves out capture through excited or hydrogen-like states, other vibrations, Auger capture and light, so a real one can be far larger. The carrier is taken to be in its band, though many oxides trap holes by themselves. A host's atom between the sites, with an empty site beside it, has sometimes just swung aside by about 1 Å, with its bonds whole. A small v is a vacancy.", "notes_with_values_in_HSE06_unless_they_name_another_method": ["In this host HSE06 traps a hole with no defect, about 0.11 eV from its band's edge. So a defect binds one only by as much as its level is deeper than that.", "Some of these results are doubtful; see the notes after them."], "band_gap_eV": {"HSE06": 5.72, "DD-r²SCAN": 6.58, "HISS": 6.58, "r²SCAN": 4.59}, "level_above_valence_band_eV": {"HSE06": 4.99, "DD-r²SCAN": 5.5, "HISS": 5.65, "r²SCAN": 4.22}, "distance_between_the_minima_u½Å": {"HSE06": 2.66, "DD-r²SCAN": 2.67, "HISS": 2.72, "r²SCAN": 2.56}, "longest_move_of_an_atom_Å": {"HSE06": 0.14, "DD-r²SCAN": 0.13, "HISS": 0.14, "r²SCAN": 0.13}, "part_of_each_relaxation_energy_from_ions_beyond_the_cell_eV": 0.28, "states": [{"charge": -1, "net_spin_μB": 1, "structure_in_HSE06": "One Ca lies on a 7-fold site of Hf, with 6 O at 2.17 to 2.35 Å. A 3-fold site of O is empty, 2.06 Å from the Ca.", "relaxation_energy_eV": {"HSE06": 0.94, "DD-r²SCAN": 0.97, "HISS": 1.02, "r²SCAN": 0.87}, "phonon_energy_meV": {"HSE06": 28, "DD-r²SCAN": 29, "HISS": 29, "r²SCAN": 28}, "Huang_Rhys_factor": {"HSE06": 27.0, "DD-r²SCAN": 27.0, "HISS": 29.0, "r²SCAN": 25.0}}, {"charge": -2, "net_spin_μB": 0, "structure_in_HSE06": "One Ca lies on a 7-fold site of Hf, with 6 O at 2.18 to 2.42 Å. A 3-fold site of O is empty, 1.98 Å from the Ca.", "relaxation_energy_eV": {"HSE06": 0.87, "DD-r²SCAN": 0.9, "HISS": 0.95, "r²SCAN": 0.78}, "phonon_energy_meV": {"HSE06": 27, "DD-r²SCAN": 27, "HISS": 28, "r²SCAN": 26}, "Huang_Rhys_factor": {"HSE06": 25.0, "DD-r²SCAN": 26.0, "HISS": 27.0, "r²SCAN": 23.0}}], "electron_capture": {"reaction": "Ca_Hf–v_O(-1) + e⁻ → Ca_Hf–v_O(-2)", "centre": "repulsive", "energy_released_eV": {"HSE06": 0.73, "DD-r²SCAN": 1.08, "HISS": 0.92, "r²SCAN": 0.37}, "barrier_on_the_curves_eV": {"HSE06": 0.01, "DD-r²SCAN": 0.01, "HISS": 0.0, "r²SCAN": 0.06}, "Marcus's_barrier_eV": {"HSE06": 0.01, "DD-r²SCAN": 0.01, "HISS": 0.0, "r²SCAN": 0.06}, "emitted_light_eV": {"DD-r²SCAN": 0.19}, "absorbed_light_that_frees_the_carrier_eV": {"HSE06": 1.68, "DD-r²SCAN": 2.05, "HISS": 1.94, "r²SCAN": 1.24}, "direct_multiphonon_cross_section_at_300_K_cm²": {"HSE06": 7.5e-18, "DD-r²SCAN": 7.6e-18, "HISS": 9.6e-18, "r²SCAN": 9.2e-19}, "its_range_among_the_hybrids_in_decades": 0.1, "in_HSE06": {"coupling_eV_per_u½Å": 0.0071, "coupling_taken_at": "Ca_Hf–v_O(-2)", "Sommerfeld_factor_at_300_K": 0.009, "coefficient_at_300_K_cm³_per_s": 7.1e-11, "cross_section_cm²": {"150 K": 2.2e-18, "450 K": 1.2e-17}, "its_activation_energy_near_300_K_eV": 0.04}}, "hole_capture": {"reaction": "Ca_Hf–v_O(-2) + h⁺ → Ca_Hf–v_O(-1)", "centre": "attractive", "energy_released_eV": {"HSE06": 4.99, "DD-r²SCAN": 5.5, "HISS": 5.65, "r²SCAN": 4.22}, "barrier_on_the_curves_eV": {"HSE06": "over 2.5", "DD-r²SCAN": "over 2.5", "HISS": "over 2.5", "r²SCAN": "over 2.5"}, "Marcus's_barrier_eV": {"HSE06": "over 2.5", "DD-r²SCAN": "over 2.5", "HISS": "over 2.5", "r²SCAN": "over 2.5"}, "emitted_light_eV": {"HSE06": 4.04, "DD-r²SCAN": 4.53, "HISS": 4.64, "r²SCAN": 3.35}, "its_width_at_0_K_eV": {"HSE06": 0.49, "DD-r²SCAN": 0.49, "HISS": 0.5, "r²SCAN": 0.47}, "absorbed_light_that_frees_the_carrier_eV": {"DD-r²SCAN": 6.39}, "doubts_on_the_cross_section": "In HSE06 the capture releases over three times its relaxation energy, where one vibration gives far too little, and other routes usually take over. An attractive centre often captures much faster through its hydrogen-like states.", "direct_multiphonon_cross_section_at_300_K_cm²": {"HSE06": "under 1e-24", "DD-r²SCAN": "under 1e-24", "HISS": "under 1e-24", "r²SCAN": "under 1e-24"}, "in_HSE06": {"coupling_eV_per_u½Å": 0.0044, "coupling_taken_at": "Ca_Hf–v_O(-1)", "Sommerfeld_factor_at_300_K": 30.0}}, "agreement_between_methods": {"the_level_lies": {"in the gap's upper half": "HSE06, DD-r²SCAN, HISS and r²SCAN"}, "the_lower_barrier_on_the_curves_is": {"the electron's": "HSE06, DD-r²SCAN, HISS and r²SCAN"}, "the_electron's_capture_is": {"not inverted": "HSE06, HISS and r²SCAN", "inverted": "DD-r²SCAN"}, "the_hole's_capture_is": {"inverted": "HSE06, DD-r²SCAN, HISS and r²SCAN"}, "range_of_λ_among_the_hybrids_as_percent_of_its_mean": 8}, "atoms_in_HSE06": {"orbital_that_takes_the_carrier": "By Löwdin's projections at x = 0.5 and one k-point, which can make like atoms differ, it has 37% on Hf1 (mostly d), 31% on Hf2 (mostly d) and 10% on Ca1 (mostly s), and 3% on the half of the atoms that is furthest from the defect.", "bonds_and_near_distances_that_change_most_Å_from_-1_to_-2": ["Hf1–Hf2 3.431 → 3.230", "Hf1–Ca1 4.003 → 3.810", "Hf1–O12 2.206 → 2.344", "Hf2–Ca1 3.495 → 3.359", "Hf1–O11 2.094 → 2.194", "O14–Hf2 2.081 → 2.169", "Hf2–O13 2.225 → 2.311", "O6–Ca1 2.351 → 2.422", "O10–Hf3 2.257 → 2.212"], "shortest_distances_between_a_vacancy's_neighbours_Å": ["Hf–Hf 3.43 → 3.23 (3.31 in the perfect crystal)", "Hf–Ca 3.50 → 3.36 (3.41 in the perfect crystal)", "Hf–Ca 4.00 → 3.81 (3.91 in the perfect crystal)"], "columns": "atom | place at x = 0, in Å from the defect's middle | move to x = 1, in Å | moments at x = 0 and 1, in μB | Bader charges likewise", "nearest_atoms": ["Ca1 | -0.58 0.78 0.34 | 0.05 -0.06 -0.03 | 0.13 0.00 | 1.56 1.54", "Hf1 | 2.37 -1.89 -0.07 | -0.12 0.06 -0.04 | 0.34 0.00 | 2.38 2.11", "O1 | 1.31 1.80 0.65 | -0.03 0.05 0.04 | 0.01 0.00 | -1.36 -1.36", "Hf2 | -0.19 -1.46 -2.31 | 0.05 0.04 0.08 | 0.26 0.00 | 2.52 2.23", "O2 | -1.32 2.31 -1.15 | 0.01 -0.01 0.00 | 0.00 0.00 | -1.40 -1.40", "O3 | 0.24 -0.03 2.31 | -0.03 0.05 0.06 | 0.01 0.00 | -1.37 -1.37", "O4 | -1.69 -0.39 -1.34 | -0.07 0.01 -0.01 | 0.02 0.00 | -1.43 -1.43", "O5 | -2.26 -0.45 1.43 | 0.00 -0.01 0.00 | 0.00 0.00 | -1.41 -1.41", "O6 | -1.77 2.37 1.60 | 0.00 0.00 0.00 | 0.00 0.00 | -1.40 -1.39", "O7 | 1.55 -2.49 -1.92 | 0.02 -0.03 -0.06 | 0.03 0.00 | -1.40 -1.38", "O8 | 0.99 0.09 -2.91 | 0.01 0.01 -0.04 | 0.02 0.00 | -1.38 -1.38", "O9 | 1.10 -3.29 0.66 | 0.03 -0.06 -0.02 | 0.01 0.00 | -1.38 -1.38", "O10 | -1.22 -2.98 -1.05 | -0.03 -0.03 0.00 | 0.01 0.00 | -1.42 -1.42", "O11 | 3.87 -2.98 -1.04 | -0.01 0.00 -0.02 | 0.01 0.00 | -1.40 -1.41", "O12 | 3.45 -2.91 1.56 | 0.00 -0.01 0.03 | 0.01 0.00 | -1.41 -1.41", "O13 | -1.28 -0.39 -3.92 | -0.01 0.02 -0.01 | 0.00 0.00 | -1.41 -1.41", "O14 | -0.82 -2.91 -3.67 | 0.01 -0.01 0.01 | 0.01 0.00 | -1.40 -1.41", "Hf3 | -2.40 -4.02 -2.67 | 0.01 0.01 0.00 | 0.00 0.00 | 2.77 2.76"]}, "curves_in_HSE06": {"columns": "x | Q in u½Å | the cell's energy in eV above its own minimum, of Ca_Hf–v_O(-1) | of Ca_Hf–v_O(-2). Brackets mark a point that the curve leaves out, as one charge's electrons are changing their state there or before it, and a dash one that wasn't obtained.", "points": ["-1.93 | -5.13 | (2.466) | –", "-1.42 | -3.78 | 1.401 | (2.804)", "-0.94 | -2.49 | 0.605 | (2.003)", "-0.46 | -1.22 | 0.143 | 1.210", "0.00 | 0.00 | 0.000 | 0.586", "0.25 | 0.67 | 0.042 | 0.333", "0.50 | 1.33 | 0.167 | 0.150", "0.75 | 2.00 | 0.373 | 0.038", "1.00 | 2.66 | 0.660 | 0.000", "1.48 | 3.95 | 1.443 | 0.144", "1.98 | 5.27 | 2.564 | 0.607", "2.48 | 6.60 | 4.009 | 1.409", "2.99 | 7.96 | 5.839 | 2.612"]}, "host_crystal": {"primitive_cell_Å": ["5.1136 0.0000 -0.0068", "0.0000 5.1816 0.0000", "-0.8647 0.0000 5.2237"], "supercell_matrix": [[-1, 2, -1], [1, 2, 1], [2, -1, -1]], "nearest_image_Å": 12.4, "means_over_directions_in_r²SCAN": {"optical_permittivity": 4.55, "static_permittivity": 17.6, "mean_longitudinal_optical_phonon_meV": 83}, "masses_of_one_band_and_valley_in_HSE06": {"electron": {"density_of_states": 1.6, "harmonic_mean": 1.3}, "hole": {"density_of_states": 3.1, "harmonic_mean": 2.7}}}, "notes_on_the_results": {"notes_with_values_in_HSE06_unless_they_name_another_method": ["This Ca_Hf–v_O(-2) lies 0.04 eV above the lowest that was found at that charge. The level between the two charges' lowest states is at 4.95 eV from the valence band's edge."]}, "run_times": ["HSE06 relaxation and search for lower electronic states in our DFT code, 3 runs (143 atoms): 28 to 39 s each on one H100.", "HSE06 in our DFT code: both charges' relaxations, the points of both curves, and the searches for lower electronic states (143 atoms): 243 s on one H100.", "HSE06 relaxation of the perfect supercell, and band edges in the primitive cell, in our DFT code (144 atoms): 19 s on one H200.", "HSE06 electron–phonon couplings with the band edges in our DFT code (143 atoms): 169 s on one H100.", "DD-r²SCAN in our DFT code: both charges' relaxations, the points of both curves, and the searches for lower electronic states (143 atoms): 294 s on one H100.", "DD-r²SCAN relaxation of the perfect supercell, and band edges in the primitive cell, in our DFT code (144 atoms): 17 s on one H200.", "HISS in our DFT code: both charges' relaxations, the points of both curves, and the searches for lower electronic states (143 atoms): 390 s on one H100.", "HISS relaxation of the perfect supercell, and band edges in the primitive cell, in our DFT code (144 atoms): 49 s on one H200.", "r²SCAN in our DFT code: both charges' relaxations, the points of both curves, and the searches for lower electronic states (143 atoms): 1,411 s on 32 vCPUs (Intel Xeon 6975P-C).", "r²SCAN relaxation of the perfect supercell, and band edges in the primitive cell, in our DFT code (144 atoms): 20 s on 32 vCPUs (AMD EPYC)."]}